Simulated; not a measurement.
{"formula": "CaYRhPd", "space_group": "P4mm", "property": "electric field gradients and quadrupole couplings", "method": {"name": "r²SCAN", "program": "our DFT code", "known_error": "In our tests on 74 crystals, 83 quadrupole couplings of various elements lay typically 10% from the measured ones, and within 25% four times in five, though small ones can be far off."}, "notes": ["The gradients are for atoms at rest. Vzz is the tensor's principal value of largest size. A coupling is the size of eQVzz/h, for the isotope's tabulated quadrupole moment Q (Stone, IAEA, INDC(NDS)-0833, 2021).", "The gradient at Pd is what is left of large parts that cancel. In our repeats of gradients over 0.3 × 10²¹ V/m² that passed our other checks, our DFT code's and VASP's sizes differed by over a quarter at 3 of 36 sites of Pd and 12 of 55 of Pt."], "caution": "Some of these results are doubtful; see the notes after them.", "values": {"sites": {"Ca": {"Vzz_1e21_V_per_m2": -0.79, "asymmetry": 0.0, "Vzz_axis": "along c (towards a neighbouring Y)", "isotope": "43Ca", "quadrupole_coupling_size_MHz": 0.783, "highest_NQR_line_MHz": 0.168}, "Y": {"Vzz_1e21_V_per_m2": 1.19, "asymmetry": 0.0}, "Rh": {"Vzz_1e21_V_per_m2": 1.36, "asymmetry": 0.0}, "Pd": {"Vzz_1e21_V_per_m2": -1.62, "asymmetry": 0.0, "isotope": "105Pd", "quadrupole_coupling_size_MHz": 25.8, "highest_NQR_line_MHz": 7.74}}}, "structure": {"cell": {"a": 3.433, "c": 7.041}, "sites": [["Ca", "1a", 0, 0, 0], ["Y", "1a", 0, 0, 0.4849], ["Rh", "1b", 0.5, 0.5, 0.2635], ["Pd", "1b", 0.5, 0.5, 0.7289]], "relaxed_in": "r²SCAN", "starting_structure": "a calculated one from the Alexandria database"}, "ground_state": {"method": "r²SCAN", "program": "our DFT code", "energy_above_hull_meV_per_atom": 41, "magnetic_order": "none"}, "notes_on_the_results": {"notes": ["At Y, Rh and Pd, a coarser mesh of k-points may change the gradient by up to a quarter, or by 0.04 × 10²¹ V/m² where it is small."]}, "run_times": {"this_property": ["Our DFT code, r²SCAN single point with electric field gradients (4 atoms, 11,638 k-points): 23 s on 16 vCPUs (AMD EPYC).", "Our DFT code, r²SCAN single point with electric field gradients (4 atoms, 4,624 k-points): 35 s on 4 vCPUs (AMD EPYC).", "Together these used 8.5 vCPU-minutes."]}}